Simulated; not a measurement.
{"title": "SnH₃* → SnH* + H₂(g), at the two atoms of one dimer (Ge–SnH₃ and Ge–H) on otherwise H-covered Si(001)-2×1", "sort": "elimination from an adsorbed fragment", "process": "epitaxy on Si from the vapour, or its doping, pretreatment or contamination", "equation": "SnH₃* → SnH* + H₂(g)", "surface": "H-covered Si(001)-2×1: rows of dimers, eight to a cell. Each dangling bond bears H, except at the reacting site. The site is the two atoms of one dimer (Ge and Ge), of which the first bears SnH₃ and the second H. In the equation, * marks a group on the surface.", "series": [{"series": "elimination from an adsorbed fragment, as the reaction changes (crystal: Si; face: (001)-2×1; cover of the other sites: H; site: the two atoms of one dimer; site's atoms: Ge and Ge)", "what_changes": "the reaction", "here": "SnH₃* → SnH* + H₂(g), at the two atoms of one dimer (Ge–SnH₃ and Ge–H)"}, {"series": "elimination from an adsorbed fragment, as the site's atoms change (reaction: SnH₃* → SnH* + H₂(g); crystal: Si; face: (001)-2×1; cover of the other sites: H; site: the two atoms of one dimer)", "what_changes": "the site's atoms", "here": "at the two atoms of one dimer (Ge–SnH₃ and Ge–H)"}, {"series": "elimination from an adsorbed fragment, as the face changes (reaction: SnH₃* → SnH* + H₂(g); crystal: Si; cover of the other sites: H; site's atoms: Ge and Ge)", "what_changes": "the face", "here": "(001)-2×1, at the two atoms of one dimer (Ge–SnH₃ and Ge–H)"}], "method": {"slab": "The slab has 7 atomic layers, and was built at the bulk's r²SCAN+rVV10 lattice constants. Its lowest two layers are held, as is the underside's ending of H. The top's reconstruction and cover were chosen, and weren't tested against others. For this record DFT relaxed all but the 64 held atoms of the slab's 163 (SnGe₂Si₁₁₀H₅₀), in a periodic cell of 15.37 by 15.37 Å at 90° (2.36 nm²) that is 25 Å high.", "dft": "Plane-wave PAW DFT in our DFT code, with a cutoff of 510 eV (around which the plane waves fade out), the single k-point (0.25, 0.25), Gaussian smearing of 0.02 eV and a dipole correction. Each gas is one molecule in a box, at the same cutoff. Structures were converged on r²SCAN+rVV10's own forces, to 0.03 eV/Å unless a doubt says otherwise, by our optimiser, in which a learned potential only chooses the next point. Each energy is then a single point with a search for lower electronic states, magnetic ones included. The values in HSE06-D3(BJ), rev-vdW-DF2, RPBE and ωB97M-V are such single points on r²SCAN+rVV10's structures, and not those methods' own minima or saddles. RPBE has no dispersion term, so can put a state that dispersion binds, as it does a large adsorbed molecule, far too high.", "search": "Paths were searched with the potential PET-MAD (PET-MAD-S 1.6, learned from r²SCAN without spin), with D3(BJ) added. From 3 choices of reacting atoms it relaxed 112 poses with the bonds half made, tried to climb from 19 of them to saddles, and drove the bonds from 10 other starts, and found 16 paths, repeats included. 6 of the lowest paths were then tried in DFT. The record gives one that runs downhill from the gas if there is one, and otherwise the lowest, preferring those without side reactions. Each saddle has a negative curvature in DFT, and was followed down on both sides. A lower path, or another reaction altogether, may exist.", "clusters": "A value “on a cluster” is the slab's in ωB97M-V, plus the named method's less ωB97M-V's on H12Ge2Si2Sn, which is cut from each structure around the reacting atoms, with H on its 8 cut bonds. A gas is its own cluster. Those runs are our DFT code's, all-electron and scalar-relativistic, with the functionals in x2c-TZVPPall with added diffuse functions, and with no counterpoise correction. CCSD(T) is on restricted Hartree–Fock orbitals, with a frozen core and frozen natural orbitals, in x2c-TZVPPall, and MP2 adds the step to x2c-QZVPPall with diffuse functions, without extrapolating. Whatever the cluster leaves out, such as most of a molecule's binding by dispersion, stays the hybrid's. As a test of the cut, the change from r²SCAN+rVV10 to ωB97M-V in the barrier differs by 0.01 eV between cluster and slab, or 0% of that value.", "zero_point_terms": "They are harmonic, from the vibrations of 5 atoms at and around the reacting bonds, with all the others held. Each is for r²SCAN+rVV10's own states, and needn't suit a method whose value is between others.", "warnings": "The optimiser's points go through the program's interface for dynamics, which can warn of a trajectory's energy whenever the search jumps to an unrelated structure. A real change of electronic state at a given structure shows against its single point, and is then listed as a doubt."}, "known_errors": ["This sort of step hasn't been checked against measurements. Where 17 of our saddles' energies from the gas were set against experiments, mostly for small molecules on silicon and metals, r²SCAN+rVV10 was off by 0.38 eV on average (70% of their mean size), and too low in 16. On the same structures the error was 0.30 eV (55%) in rev-vdW-DF2, 0.28 eV (51%) in RPBE.", "In 94 random steps of this kind, a second search with two to four times the tries found a path more than 0.1 eV lower, or one with no barrier, in 6, where barriers averaged 1.0 eV. Six slower ones hadn't ended, and neither search can find a mechanism that wasn't among its routes.", "On our structures, mostly of non-metals, VASP's single points repeated 133 of r²SCAN+rVV10's barriers to 0.008 eV on average (1% of their mean size), and 159 reaction energies to 0.012 eV (1%). A finer k-mesh moved such values by under 0.01 eV on average (under 1%), and by 0.17 eV at most.", "Energies are electronic ones, extrapolated to no smearing, with no zero-point, thermal or entropy terms and no spin–orbit coupling. They hold for this slab and coverage, and the slab's size wasn't varied for this case."], "doubts": ["Some of these results are doubtful; see the notes after them."], "reacting_bonds": {"site_and_mechanism": "the group's H leaves with one of its own H atoms", "bonds_to_form": ["H163–H161"], "bonds_to_break": ["Sn160–H163", "Sn160–H161"]}, "outcome": "One saddle was found on the path.", "values": [{"quantity": "barrier", "definition": "The energy of the saddle less that of the surface before the step. The path itself starts 0.76 eV above the latter, and no barrier between those two was calculated.", "eV": {"r²SCAN+rVV10": 1.34, "CCSD(T) on a cluster": 1.47, "HSE06-D3(BJ)": 1.4, "rev-vdW-DF2": 1.17, "RPBE": 1.31, "ωB97M-V": 1.54}, "agreement": "The slab's 4 methods with dispersion span 0.37 eV, or 28% of r²SCAN+rVV10's value.", "zero_point_term_to_add_eV": {"r²SCAN+rVV10": -0.08}}, {"quantity": "reverse barrier", "definition": "The energy of the saddle less that of the path's end.", "eV": {"r²SCAN+rVV10": 0.75, "CCSD(T) on a cluster": 0.94, "HSE06-D3(BJ)": 0.85, "rev-vdW-DF2": 0.79, "RPBE": 0.8, "ωB97M-V": 0.93}, "agreement": "The slab's 4 methods with dispersion span 0.18 eV, or 24% of r²SCAN+rVV10's value.", "zero_point_term_to_add_eV": {"r²SCAN+rVV10": -0.05}}, {"quantity": "reaction energy", "definition": "The energy of the products apart less that of the surface before the step. It's negative where the step releases energy. The surface after was relaxed from this path's end, and may not be in its lowest form.", "eV": {"r²SCAN+rVV10": 0.72, "CCSD(T) on a cluster": 0.67, "HSE06-D3(BJ)": 0.7, "rev-vdW-DF2": 0.47, "RPBE": 0.5, "ωB97M-V": 0.78}, "agreement": "The slab's 4 methods with dispersion agree on the sign, and span 0.31 eV, or 43% of r²SCAN+rVV10's value. RPBE, without dispersion, has the same sign as r²SCAN+rVV10.", "zero_point_term_to_add_eV": {"r²SCAN+rVV10": -0.11}}, {"quantity": "reaction energy to the lowest product found", "definition": "The same equation's energy, to the lowest product of a separate search over sites and conformers, which a learned potential proposed and DFT relaxed. No path to that product was calculated. This case's series take this value. Its route or site, before it relaxed: the group's H leaves with one of its own H atoms. In it Sn160 is bonded to H163, Ge11 and Ge12.", "eV": {"r²SCAN+rVV10": 0.58, "HSE06-D3(BJ)": 0.64, "rev-vdW-DF2": 0.36, "RPBE": 0.34, "ωB97M-V": 0.68}, "agreement": "The slab's 4 methods with dispersion agree on the sign, and span 0.32 eV, or 55% of r²SCAN+rVV10's value. RPBE, without dispersion, has the same sign as r²SCAN+rVV10."}, {"quantity": "reaction energy before anything leaves", "definition": "The energy of the path's end less that of the surface before the step.", "eV": {"r²SCAN+rVV10": 0.59, "CCSD(T) on a cluster": 0.54, "HSE06-D3(BJ)": 0.55, "rev-vdW-DF2": 0.38, "RPBE": 0.52, "ωB97M-V": 0.61}, "agreement": "The slab's 4 methods with dispersion agree on the sign, and span 0.23 eV, or 39% of r²SCAN+rVV10's value. RPBE, without dispersion, has the same sign as r²SCAN+rVV10.", "zero_point_term_to_add_eV": {"r²SCAN+rVV10": -0.02}}, {"quantity": "desorption energy of what leaves", "definition": "The energy of the products apart less that of the path's end. It includes the surface's relaxation afterwards, and no barrier to it was searched for.", "eV": {"r²SCAN+rVV10": 0.12, "CCSD(T) on a cluster": 0.14, "HSE06-D3(BJ)": 0.15, "rev-vdW-DF2": 0.09, "RPBE": -0.02, "ωB97M-V": 0.17}, "agreement": "The slab's 4 methods with dispersion agree on the sign, and span 0.08 eV, or 67% of r²SCAN+rVV10's value.", "zero_point_term_to_add_eV": {"r²SCAN+rVV10": -0.08}}], "rate_constants": {"about": "log₁₀ of rates in s⁻¹ over one saddle at one site, by harmonic transition-state theory. Each takes its method's energies, and r²SCAN+rVV10's quantum vibrations of the atoms that the zero-point terms cover, with those under 50 cm⁻¹ raised to that. The spread is that of the methods with dispersion. It isn't the whole error, since tunnelling, other paths, anharmonic motion and the other atoms' entropy are left out. None is given where a barrier is too low for the theory, or from a molecule that the method binds by under 3kT. They haven't been checked against measurements, and aren't rates of growth or etching.", "tables": [{"of": "From the surface before the step over the saddle.", "rates": [{"celsius": 400, "log10_per_second": {"r²SCAN+rVV10": 3.2, "CCSD(T) on a cluster": 2.2, "HSE06-D3(BJ)": 2.7, "rev-vdW-DF2": 4.4, "RPBE": 3.4, "ωB97M-V": 1.6}, "spread_in_decades": 2.8}, {"celsius": 600, "log10_per_second": {"r²SCAN+rVV10": 5.4, "CCSD(T) on a cluster": 4.6, "HSE06-D3(BJ)": 5.0, "rev-vdW-DF2": 6.3, "RPBE": 5.5, "ωB97M-V": 4.2}, "spread_in_decades": 2.1}, {"celsius": 800, "log10_per_second": {"r²SCAN+rVV10": 6.7, "CCSD(T) on a cluster": 6.1, "HSE06-D3(BJ)": 6.5, "rev-vdW-DF2": 7.5, "RPBE": 6.9, "ωB97M-V": 5.8}, "spread_in_decades": 1.7}, {"celsius": 1000, "log10_per_second": {"r²SCAN+rVV10": 7.7, "CCSD(T) on a cluster": 7.2, "HSE06-D3(BJ)": 7.5, "rev-vdW-DF2": 8.4, "RPBE": 7.8, "ωB97M-V": 6.9}, "spread_in_decades": 1.5}]}]}, "states": {"about": "All of these are r²SCAN+rVV10's, unless a key names another method. An atom's number is its place in the cell, and a bonded neighbour is any atom within about 1.3 times the sum of the covalent radii, which at a saddle can be a mere contact. Energies count from the surface before the step, with any arriving gas far away. An imaginary wavenumber is from DFT's curvature along a direction that the optimiser's model gave, so its size is a lower limit. Stiff vibrations are the harmonic ones above 1300 cm⁻¹, of the atoms around the reacting bonds alone. Bader's charges are left out where their basins were doubtful, and on a slab with covalent bonds between like atoms, where their signs can mislead. Löwdin's are on another scale, and are too positive by the electrons that their orbitals miss, as their mean shows. A slab's gap and edges are those of the whole thin slab at its k-points, surface states and underside included, so they aren't the material's own. Those points omit Γ, so they can overstate even the slab's gap, and serve only to compare states. Where a molecule has no bound empty level, its LUMO is a state of its box. The dipole is the whole cell's, and is positive where its positive end is on top.", "in_order": [{"state": "the surface before the step", "is": "a minimum", "energy_eV": 0.0, "lengths_Å": {"H163–H161": 2.79, "Sn160–H163": 1.71, "Sn160–H161": 1.71}, "stiff_vibrations_per_cm": [1906, 1917, 1918], "bonded_neighbours_Å": {"Sn160": "H162 1.71, H163 1.71, H161 1.71, Ge11 2.60", "H161": "Sn160 1.71", "H163": "Sn160 1.71"}, "loewdin_charges_e": {"Sn160": 0.51, "H161": -0.1, "H163": -0.09, "mean of all atoms": 0.04}, "gap_eV": {"r²SCAN+rVV10": 1.99, "HSE06-D3(BJ)": 2.44}, "band_edges_from_the_vacuum_eV": {"r²SCAN+rVV10": {"highest_filled": -5.38, "lowest_empty": -3.39}, "HSE06-D3(BJ)": {"highest_filled": -5.63, "lowest_empty": -3.18}}, "dipole_e_Å": 0.2}, {"state": "the path's start", "is": "a minimum", "energy_eV": 0.76, "lengths_Å": {"H163–H161": 2.64, "Sn160–H163": 1.79, "Sn160–H161": 2.18}, "other_bonds_since_the_reactants": "Ge11–H161 formed, and Ge11–Sn160 parted"}, {"state": "the saddle", "is": "a saddle", "energy_eV": 1.34, "lengths_Å": {"H163–H161": 1.28, "Sn160–H163": 1.85, "Sn160–H161": 1.99}, "angles_deg": {"Sn160–H163–H161": 77, "Sn160–H161–H163": 65}, "imaginary_wavenumber_per_cm": 975, "stiff_vibrations_per_cm": [1526, 1682], "bonded_neighbours_Å": {"Sn160": "H162 1.78, H163 1.85, H161 1.99, Ge11 2.90", "H161": "Ge11 1.79, Sn160 1.99", "H163": "Sn160 1.85"}, "loewdin_charges_e": {"Sn160": 0.25, "H161": 0.07, "H163": -0.08, "mean of all atoms": 0.04}, "gap_eV": {"r²SCAN+rVV10": 1.98, "HSE06-D3(BJ)": 2.43}, "dipole_e_Å": 0.23, "other_bonds_since_the_reactants": "Ge11–H161 formed"}, {"state": "the path's end", "is": "a minimum", "energy_eV": 0.59, "lengths_Å": {"H163–H161": 0.75, "Sn160–H163": 2.55, "Sn160–H161": 2.58}, "stiff_vibrations_per_cm": [1686, 4206], "bonded_neighbours_Å": {"Sn160": "H162 1.78, Ge11 2.69", "H161": "H163 0.75", "H163": "H161 0.75"}, "loewdin_charges_e": {"Sn160": 0.31, "H161": 0.07, "H163": 0.06, "mean of all atoms": 0.04}, "gap_eV": {"r²SCAN+rVV10": 1.89, "HSE06-D3(BJ)": 2.32}, "dipole_e_Å": 0.4}, {"state": "the surface after the step", "is": "a minimum", "stiff_vibrations_per_cm": [1664], "bonded_neighbours_Å": {"Sn160": "H162 1.79, Ge11 2.69"}, "loewdin_charges_e": {"Sn160": 0.34, "mean of all atoms": 0.04}, "gap_eV": {"r²SCAN+rVV10": 1.65, "HSE06-D3(BJ)": 2.08}, "band_edges_from_the_vacuum_eV": {"r²SCAN+rVV10": {"highest_filled": -5.15, "lowest_empty": -3.5}, "HSE06-D3(BJ)": {"highest_filled": -5.36, "lowest_empty": -3.28}}, "dipole_e_Å": 0.33}, {"state": "the leaving gas", "is": "a molecule of H₂", "lengths_Å": {"H163–H161": 0.74}, "stiff_vibrations_per_cm": [4432], "bonded_neighbours_Å": {"H161": "H163 0.74", "H163": "H161 0.74"}, "loewdin_charges_e": {"H161": 0.04, "H163": 0.04, "mean of all atoms": 0.04}, "homo_lumo_gap_eV": {"r²SCAN+rVV10": 10.91, "HSE06-D3(BJ)": 11.48}}]}, "structures": {"about": "Positions in Å of the reacting groups and the atoms that hold them, with the vacuum along +z. The slab is periodic in its plane, so two bonded atoms may be printed a cell apart. The minima and saddles are r²SCAN+rVV10's.", "the path's start": "Ge11 8.43 7.69 14.97; Sn160 5.81 7.69 17.02; H161 7.92 7.69 16.49; H162 5.73 6.43 15.76; H163 5.74 8.98 15.79", "the saddle": "Ge11 8.36 7.67 15.04; Sn160 7.36 6.65 17.56; H161 7.41 8.29 16.43; H162 5.92 6.26 16.59; H163 6.80 8.42 17.55", "the path's end": "Ge11 8.34 7.67 15.11; Sn160 7.29 6.44 17.25; H161 6.19 8.76 17.39; H162 5.79 6.28 16.30; H163 6.14 8.55 18.11"}, "notes_on_the_results": {"doubts": ["As relaxed, the path's start differs from the surface as it was built and described: it has gained 1 Ge–H bond.", "The path's start lies 0.76 eV above the surface before the step. No path up to it was converged, so a higher saddle may lie there."]}, "run_times": ["relaxations with the learned potential PET-MAD and D3(BJ) (163 atoms): 38 s on 8 vCPUs (AMD EPYC).", "search for the step's paths with the learned potential PET-MAD and D3(BJ) (163 atoms): 3,386 s on 16 vCPUs (AMD EPYC).", "r²SCAN+rVV10 relaxation in our DFT code, with the learned potential PET-MAD choosing the steps, 5 runs (161 to 163 atoms): 69 to 131 s each on 16 vCPUs (AMD EPYC, Intel Xeon).", "r²SCAN+rVV10 single point in our DFT code, with a search for lower electronic states, 10 runs (161 to 163 atoms): 98 to 352 s each on 16 vCPUs (AMD EPYC, AMD EPYC 9755, Intel Xeon).", "r²SCAN+rVV10 search for saddles and their ends in our DFT code, with the learned potential PET-MAD choosing the steps (163 atoms): 1,768 s on 16 vCPUs (AMD EPYC).", "search for the lowest product with the learned potential PET-MAD and D3(BJ) (163 atoms): 183 s on 16 vCPUs (Intel Xeon).", "r²SCAN+rVV10 relaxation of a molecule in our DFT code, with the learned potential PET-MAD choosing the steps (2 atoms): 17 s on 8 vCPUs (Intel Xeon).", "r²SCAN+rVV10 single point of a molecule in our DFT code, with a search for lower electronic states (2 atoms): 23 s on 8 vCPUs (AMD EPYC).", "rev-vdW-DF2 single point in our DFT code, with a search for lower electronic states, 2 runs (161 to 163 atoms): 126 to 302 s each on 16 vCPUs (AMD EPYC 9755, Intel Xeon).", "RPBE single point in our DFT code, with a search for lower electronic states, 2 runs (161 to 163 atoms): 62 to 108 s each on 16 vCPUs (AMD EPYC, AMD EPYC 9755).", "HSE06-D3(BJ) single point in our DFT code, with a search for lower electronic states (161 atoms): 24 s on one H100.", "ωB97M-V single point in our DFT code, with a search for lower electronic states (161 atoms): 69 s on one H100.", "rev-vdW-DF2 single point of a molecule in our DFT code, with a search for lower electronic states (2 atoms): 14 s on 8 vCPUs (AMD EPYC).", "RPBE single point of a molecule in our DFT code, with a search for lower electronic states (2 atoms): 8 s on 8 vCPUs (AMD EPYC).", "HSE06-D3(BJ) single point of a molecule in our DFT code, with a search for lower electronic states (2 atoms): 14 s on 8 vCPUs (AMD EPYC).", "ωB97M-V single point of a molecule in our DFT code, with a search for lower electronic states (2 atoms): 33 s on 8 vCPUs (AMD EPYC).", "HSE06-D3(BJ) single point in our DFT code, with a search for lower electronic states (163 atoms): 23 s on one H200.", "ωB97M-V single point in our DFT code, with a search for lower electronic states (163 atoms): 64 s on one H200.", "rev-vdW-DF2 single points on 3 structures in our DFT code, with a search for lower electronic states (163 atoms): 263 s on 16 vCPUs (AMD EPYC).", "RPBE single points on 3 structures in our DFT code, with a search for lower electronic states (163 atoms): 154 s on 16 vCPUs (AMD EPYC).", "HSE06-D3(BJ) single points on 3 structures in our DFT code, with a search for lower electronic states (163 atoms): 59 s on one H200.", "ωB97M-V single points on 3 structures in our DFT code, with a search for lower electronic states (163 atoms): 194 s on one H200.", "r²SCAN+rVV10 force constants by finite differences in our DFT code, 4 runs (161 to 163 atoms): 253 to 597 s each on 16 vCPUs (AMD EPYC).", "r²SCAN+rVV10 force constants by finite differences in our DFT code (2 atoms): 28 s on 8 vCPUs (AMD EPYC).", "single points of a molecule or a capped cluster in HSE06-D3(BJ), ωB97M-V, r²SCAN+rVV10, in a triple-zeta basis, in our DFT code, 5 runs (2 to 17 atoms): 5 to 47 s each on 8 vCPUs (AMD EPYC, Intel Xeon).", "CCSD(T) of a molecule or a capped cluster in a triple-zeta basis, with MP2 in a quadruple-zeta one, in our DFT code, 4 runs (15 to 17 atoms): 54 to 72 s each on 16 vCPUs (AMD EPYC).", "CCSD(T) of a molecule or a capped cluster in a triple-zeta basis, with MP2 in a quadruple-zeta one, in our DFT code (2 atoms): 4 s on 8 vCPUs (Intel Xeon)."]}